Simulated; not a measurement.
{"conductor": "Ni2Si (δ phase)", "space_group": "Pnma", "grain_boundary": "asymmetric 90° boundary (1 0 0)/(0 1 0)", "series": ["Asymmetric high-angle grain boundaries in Ni2Si (δ phase)"], "method_of_the_energies": "Plane-wave PAW DFT in our DFT code, at 0 K, without vibrations or spin–orbit coupling. The periodic cell has 288 atoms, and two boundaries about 15 Å apart, which an inversion makes alike. r²SCAN relaxed its atoms (to 0.015 eV/Å, on a coarser mesh, and without the program's test for saddles) and its third vector. The energies are single points on a mesh of 20 k-points in the whole zone, in a single layer along the normal, with a Gaussian smearing of 0.15 eV extrapolated to none, and with the search for lower electronic states on. Those in PBEsol and RPBE are on r²SCAN's structures, scaled evenly to each method's own bulk volume. The plane waves fade out smoothly around 480 eV in r²SCAN, 450 eV in PBEsol and 450 eV in RPBE. The boundary's energy is the excess over the perfect crystal, on the same k-points in the plane, so that much of their error cancels.", "method_of_the_resistance": "Landauer transmission at zero bias between two semi-infinite perfect crystals, from plane-wave PAW DFT in our DFT code, in r²SCAN, PBEsol and LAK (the meta-GGA of Lebeda, Aschebrock and Kümmel), all on one structure. The junction's potential comes from a slab of 468 atoms, with about 15 Å or more of each crystal, k-points that span 38 Å or more, a Gaussian smearing of 0.1 eV and no search for lower electronic states. Each crystal's potential comes from a bulk run of its own. The plane waves fade out smoothly around 480 eV in r²SCAN, 360 eV in PBEsol and 570 eV in LAK. The conductance per area, G, is averaged over the electrons' energies at 300 K, with the atoms at rest, and is summed over 58 inequivalent k-points in r²SCAN, on a fixed mesh of 14×8. With G₁ and G₂ the perfect crystals' ballistic conductances, the specific resistance is 1/G − (1/G₁ + 1/G₂)/2, a formula that takes the arriving electrons' directions to be randomised. 1 fΩ m² is 10⁻¹⁵ Ω m². The junction is one boundary of the periodic cell, cut midway to the next on each side, and not relaxed again. The program's second, refined self-consistent run was left out.", "structure_found_by": "Learned potentials only proposed the structures. 4 independent searches, and one more from their best, made 7,841 trials on the learned PET-MAD-XS, many with annealing, that varied the grains' slide and the boundary's number of atoms, and exchanged unlike atoms, at the crystal's own composition. The learned PET-MAD ranked the best, and another learned potential annealed the lowest again. r²SCAN relaxed 21 candidates, and this is the lowest that ended soundly, as the relaxation's mesh ranked them. No larger repeat was tried, and the search kept the boundary to a layer about 10 Å thick.", "tests": "These tests began from our usual meshes, which have a single layer of k-points along the normal. We tested one randomly drawn high-angle boundary in each of nine conductors, in r²SCAN. Grains about 1.7 times as thick changed the energy by at most 3%. Outside MoSi2, they changed the resistance by 4% in Cu and by under 2% in the rest. In six, 18 Å of each crystal in place of 11, and a finer sum over k-points, each changed the resistance by under 1%. MoSi2's changed by 7% with a longer slab and by 2% with a finer sum. Searches twice as long, from other seeds, changed the energy by at most 1.9% for eight boundaries in elemental metals and eight in compounds, but two of their resistances by 5 and 9%. For one boundary each in CoAl, RhAl, IrAl, NiSi and NiSi2, 22 Å of each crystal in place of 15 changed the resistance by at most 0.4%, though a crystal's potential had strayed by up to 0.5 eV. On 15 ordered grain boundaries in 11 conductors, 25 Å of each crystal in the slab changed the resistance by at most 0.5%. As a second code, SIESTA with TBtrans repeated 21 of our smaller general boundaries and faults in PBEsol, on the same structures and by the same formula. Of those, 9 had guests, and all were drawn at random. Our DFT code's whole resistance differed from SIESTA's by a median 0.9%, and by at most 19%.", "lab_check": "We found no usable measurement of the resistance of a boundary or fault in such a compound. On elemental metals' clean boundaries this method missed its lab check, as in earlier studies, since real polycrystals resisted up to several times as much. These energies haven't been compared with measurements.", "geometry": {"chosen": "At random, from the boundaries with unlike planes on the two sides that fit a small periodic cell, are turned by over 15° and lie over 10° from a symmetric one. It stands for a general boundary, but isn't a draw from a real film's.", "lower grain": {"plane": "(1 0 0)", "along_x": "[0 0 -1]"}, "upper grain": {"plane": "(0 1 0)", "along_x": "[0 0 -1]"}, "disorientation_deg": 90, "that_smallest_equivalent_rotation's_axis_from_the_boundary's_normal_deg": 90, "largest_strain_of_either_grain_in_the_plane_percent": 0.02, "r²SCAN_lattice_constants_A": [4.932, 3.698, 7.009]}, "doubts": ["Some of these results are doubtful; see the notes after them."], "energy_J_m2": {"r²SCAN": 0.98, "PBEsol": 0.98, "RPBE": 0.83}, "resistance": {"r²SCAN": {"specific_resistance_fOhm_m2": 2.31, "conductance_per_fOhm_m2": 0.2609, "perfect_crystal's_ballistic_conductance_per_fOhm_m2": {"lower grain": 0.672, "upper grain": 0.646}, "percent_of_channels_reflected": {"lower grain": 61.2, "upper grain": 59.6}, "percent_that_must_reflect_for_want_of_a_channel_at_the_same_wavevector_of_this_cell": {"lower grain": 12.0, "upper grain": 8.0}, "change_in_the_resistance_on_every_other_k_point_percent": 4.4}, "PBEsol": {"specific_resistance_fOhm_m2": 2.28, "conductance_per_fOhm_m2": 0.2643, "perfect_crystal's_ballistic_conductance_per_fOhm_m2": {"lower grain": 0.679, "upper grain": 0.654}, "percent_of_channels_reflected": {"lower grain": 61.1, "upper grain": 59.6}, "percent_that_must_reflect_for_want_of_a_channel_at_the_same_wavevector_of_this_cell": {"lower grain": 12.0, "upper grain": 8.0}, "change_in_the_resistance_on_every_other_k_point_percent": 3.9}, "LAK": {"specific_resistance_fOhm_m2": 2.4, "conductance_per_fOhm_m2": 0.253, "perfect_crystal's_ballistic_conductance_per_fOhm_m2": {"lower grain": 0.658, "upper grain": 0.629}, "percent_of_channels_reflected": {"lower grain": 61.6, "upper grain": 59.8}, "percent_that_must_reflect_for_want_of_a_channel_at_the_same_wavevector_of_this_cell": {"lower grain": 13.0, "upper grain": 9.0}, "change_in_the_resistance_on_every_other_k_point_percent": 4.6}}, "its_range_across_methods_as_percent_of_their_mean": 4.9, "resistivity_that_one_such_boundary_across_a_line_every_10_nm_would_add_uOhm_cm": {"r²SCAN": 23.1, "PBEsol": 22.8, "LAK": 24.0}, "resistance_over_that_of_a_wall_that_scatters_every_electron_at_random": {"r²SCAN": 1.5, "PBEsol": 1.5, "LAK": 1.5}, "copper_by_the_same_methods": {"of": "the mean of six asymmetric high-angle grain boundaries", "specific_resistance_fOhm_m2": {"r²SCAN": 0.185, "PBEsol": 0.184, "LAK": 0.19}, "this_one's_over_that": {"r²SCAN": 12, "PBEsol": 12, "LAK": 13}}, "another_form_of_this_boundary": {"about": "In r²SCAN, the next form, as the relaxation's mesh ranked them.", "energy_J_m2": 1.0, "specific_resistance_fOhm_m2": 2.67}, "the_boundary": {"about": "In r²SCAN, against the perfect crystal with as many atoms. An atom is disturbed if its dozen or so nearest neighbours lie, as a root mean square, over 0.23 Å from their places on either side, where one of the wrong element counts as missing.", "repeat's_area_A2": 103.7, "excess_volume_A3_per_A2": 0.21, "disturbed_atoms_per_nm2": 53.0, "thickness_of_their_layer_A": 6.4, "change_in_pairs_within_2.47_A_per_nm2": {"Si–Si": 0.0, "Si–Ni": 2.9, "Ni–Ni": 27.0}, "shortest_distances_A": {"Si–Si": {"here": 2.57, "in_the_bulk": 3.11}, "Si–Ni": {"here": 2.19, "in_the_bulk": 2.29}, "Ni–Ni": {"here": 2.31, "in_the_bulk": 2.54}}, "roomiest_hole's_distance_to_its_atoms_A": {"here": 1.96, "in_the_bulk": 1.67}}, "structure": {"repeat_in_the_plane_A": [[7.0088, 0.0, 0.0], [0.0, 14.7926, 0.0]], "lower_crystal": {"fills_the_heights_below_A": 0.0, "vectors_A": [[0.0, 3.6982, 0.0], [-7.0088, 0.0, 0.0], [0.0, 0.0, 4.9309]], "atoms_A": [["Si", 6.207, 2.774, 3.896], ["Si", 0.802, 4.623, 1.035], ["Si", 4.306, 2.774, 1.431], ["Si", 2.703, 4.623, 3.5], ["Ni", 1.444, 2.774, 4.722], ["Ni", 5.565, 4.623, 0.209], ["Ni", 2.061, 2.774, 2.256], ["Ni", 4.948, 4.623, 2.675], ["Ni", 3.924, 2.774, 4.089], ["Ni", 3.084, 4.623, 0.842], ["Ni", 6.589, 2.774, 1.624], ["Ni", 0.42, 4.623, 3.307]]}, "atoms_between_A": [["Ni", 5.527, 4.624, 0.189], ["Ni", 5.495, 0.93, 0.224], ["Ni", 5.539, 8.333, 0.25], ["Ni", 5.569, 11.998, 0.263], ["Ni", 3.088, 12.015, 0.715], ["Ni", 3.066, 8.355, 0.811], ["Ni", 3.065, 4.625, 0.884], ["Ni", 3.035, 0.888, 0.886], ["Si", 0.763, 0.918, 0.906], ["Si", 0.796, 8.323, 0.976], ["Si", 0.782, 4.63, 0.977], ["Si", 0.849, 12.016, 1.073], ["Si", 4.303, 13.829, 1.384], ["Si", 4.319, 10.195, 1.394], ["Si", 4.279, 6.507, 1.46], ["Si", 4.25, 2.742, 1.532], ["Ni", 6.549, 2.782, 1.533], ["Ni", 6.568, 6.461, 1.598], ["Ni", 6.592, 13.85, 1.603], ["Ni", 6.605, 10.183, 1.653], ["Ni", 2.049, 6.53, 2.216], ["Ni", 1.997, 2.747, 2.233], ["Ni", 2.167, 10.261, 2.299], ["Ni", 2.14, 13.745, 2.307], ["Ni", 4.924, 4.635, 2.65], ["Ni", 4.836, 8.377, 2.733], ["Ni", 4.817, 0.84, 2.742], ["Ni", 4.759, 12.021, 2.76], ["Ni", 0.326, 0.911, 3.096], ["Ni", 0.355, 8.314, 3.168], ["Ni", 0.386, 4.589, 3.244], ["Ni", 0.4, 12.045, 3.318], ["Si", 2.683, 4.641, 3.373], ["Si", 2.599, 0.883, 3.584], ["Si", 2.65, 8.352, 3.654], ["Si", 6.107, 2.722, 3.787], ["Si", 6.097, 13.906, 3.879], ["Si", 2.638, 12.011, 3.892], ["Si", 6.171, 6.478, 3.894], ["Si", 6.124, 10.158, 3.904], ["Ni", 3.848, 2.737, 4.111], ["Ni", 3.918, 6.492, 4.159], ["Ni", 3.869, 13.893, 4.377], ["Ni", 3.903, 10.142, 4.399], ["Ni", 1.37, 6.593, 4.605], ["Ni", 1.3, 10.035, 4.619], ["Ni", 1.241, 2.551, 4.657], ["Ni", 1.249, 14.064, 4.672], ["Ni", 5.506, 4.56, 5.048], ["Ni", 5.659, 12.053, 5.127], ["Ni", 5.619, 8.31, 5.211], ["Ni", 5.647, 0.979, 5.267], ["Ni", 3.108, 4.613, 5.547], ["Si", 0.778, 4.598, 5.614], ["Si", 0.857, 12.034, 5.85], ["Ni", 3.027, 0.995, 5.892], ["Ni", 3.158, 8.177, 5.971], ["Ni", 3.552, 12.023, 6.07], ["Si", 0.848, 8.227, 6.298], ["Ni", 6.576, 6.335, 6.411], ["Si", 0.757, 1.033, 6.446], ["Si", 4.319, 2.882, 6.46], ["Ni", 6.647, 10.181, 6.502], ["Si", 4.336, 6.198, 6.575], ["Ni", 6.631, 13.836, 6.65], ["Si", 4.416, 14.117, 6.652], ["Ni", 6.553, 3.004, 6.661], ["Si", 4.416, 9.961, 6.708], ["Ni", 2.067, 10.336, 6.841], ["Ni", 2.075, 13.66, 6.901], ["Ni", 2.028, 3.057, 6.922], ["Ni", 1.968, 6.155, 6.935], ["Ni", 5.12, 7.926, 7.935], ["Si", 0.85, 4.54, 8.315], ["Ni", 0.634, 12.008, 8.329], ["Si", 2.974, 11.879, 8.397], ["Ni", 3.281, 4.681, 8.409], ["Ni", 5.144, 12.746, 8.459], ["Ni", 5.703, 5.407, 8.519], ["Si", 0.831, 9.514, 8.524], ["Ni", 5.734, 0.446, 8.54], ["Ni", 0.582, 7.234, 8.567], ["Si", 2.991, 7.183, 8.57], ["Si", 3.032, 2.014, 8.585], ["Si", 0.912, 14.429, 8.606], ["Ni", 0.655, 2.105, 8.636], ["Ni", 3.32, 14.605, 8.65], ["Ni", 5.161, 2.882, 8.658], ["Ni", 5.655, 10.275, 8.704], ["Ni", 3.256, 9.522, 8.705], ["Ni", 1.691, 5.719, 10.298], ["Ni", 2.224, 13.101, 10.32], ["Ni", 6.816, 3.978, 10.33], ["Si", 6.457, 11.556, 10.331], ["Si", 4.49, 4.211, 10.331], ["Ni", 4.144, 6.456, 10.353], ["Ni", 4.126, 11.383, 10.358], ["Ni", 1.655, 10.66, 10.368], ["Si", 6.435, 6.523, 10.374], ["Si", 4.564, 9.0, 10.381], ["Si", 4.523, 13.886, 10.383], ["Ni", 2.28, 3.268, 10.394], ["Si", 6.404, 1.676, 10.414], ["Ni", 6.813, 8.782, 10.417], ["Ni", 6.788, 13.773, 10.418], ["Ni", 4.16, 1.373, 10.441], ["Ni", 1.666, 0.799, 10.469], ["Ni", 2.23, 8.187, 10.483], ["Ni", 5.14, 2.88, 12.191], ["Si", 1.002, 4.56, 12.193], ["Ni", 5.811, 10.26, 12.193], ["Si", 2.927, 11.936, 12.209], ["Ni", 3.322, 9.672, 12.212], ["Ni", 3.301, 14.526, 12.225], ["Ni", 0.646, 12.06, 12.225], ["Ni", 3.286, 4.673, 12.227], ["Ni", 0.647, 7.123, 12.231], ["Ni", 5.752, 5.332, 12.23], ["Si", 2.906, 2.027, 12.233], ["Si", 2.931, 6.922, 12.234], ["Si", 1.04, 9.425, 12.235], ["Ni", 0.629, 2.295, 12.236], ["Ni", 5.166, 7.793, 12.24], ["Si", 1.023, 14.317, 12.251], ["Ni", 5.193, 12.72, 12.253], ["Ni", 5.8, 0.402, 12.265], ["Ni", 2.308, 8.217, 14.055], ["Si", 4.539, 9.058, 14.064], ["Ni", 4.145, 11.313, 14.066], ["Ni", 6.804, 3.935, 14.066], ["Ni", 1.636, 0.823, 14.067], ["Ni", 6.82, 8.838, 14.07], ["Si", 6.429, 11.482, 14.072], ["Si", 6.427, 6.572, 14.074], ["Si", 4.516, 4.09, 14.075], ["Si", 6.41, 1.681, 14.074], ["Ni", 2.283, 13.147, 14.077], ["Si", 4.525, 13.981, 14.078], ["Ni", 4.13, 1.453, 14.078], ["Ni", 1.67, 5.746, 14.079], ["Ni", 4.15, 6.362, 14.079], ["Ni", 1.667, 10.673, 14.089], ["Ni", 6.801, 13.754, 14.089], ["Ni", 2.272, 3.278, 14.094]], "upper_crystal": {"fills_the_heights_above_A": 14.999, "vectors_A": [[0.0, -4.9309, 0.0], [7.0088, 0.0, 0.0], [0.0, 0.0, 3.6981]], "atoms_A": [["Si", 6.426, 1.641, 14.074], ["Si", 1.02, 4.503, 15.923], ["Si", 4.525, 4.107, 14.074], ["Si", 2.922, 2.037, 15.923], ["Ni", 1.662, 0.816, 14.074], ["Ni", 5.784, 5.328, 15.923], ["Ni", 2.28, 3.281, 14.074], ["Ni", 5.167, 2.863, 15.923], ["Ni", 4.143, 1.449, 14.074], ["Ni", 3.303, 4.696, 15.923], ["Ni", 6.808, 3.914, 14.074], ["Ni", 0.639, 2.23, 15.923]]}}, "notes_on_the_results": {"doubts": ["In r²SCAN another form, within 0.02 J/m² of this one, resists 15% more.", "In r²SCAN, PBEsol and LAK: a crystal's potential in the slab strays from its bulk's by over 0.15 eV somewhere, so the slab may be too short."]}, "run_times": ["r²SCAN relaxation of the bulk, in our DFT code (12 atoms): 9 s on one H100.", "search for the boundary's low forms, on the learned potentials PET-MAD-XS and PET-MAD, 5 runs: 7,277 to 7,363 s each on 32 vCPUs (AMD EPYC).", "anneals by molecular dynamics, and relaxations with a learned potential, and not DFT, 3 runs (282 to 318 atoms): 669 to 905 s each on one shared H100.", "r²SCAN relaxation of a form of the boundary, in our DFT code, 21 runs (282 to 318 atoms): 14 to 29 s each on one H100.", "r²SCAN single points of the grains' perfect crystals, in our DFT code, 2 runs (12 atoms): 8 to 15 s each on one H100.", "r²SCAN single point of the bicrystal, in our DFT code, 2 runs (282 to 288 atoms): 116 to 118 s each on one H100.", "PBEsol relaxation of the bulk, in our DFT code (12 atoms): 12 s on one H100.", "PBEsol single point of the bicrystal, in our DFT code (288 atoms): 59 s on one H100.", "PBEsol single points of the grains' perfect crystals, in our DFT code (12 atoms): 19 s on one H100.", "RPBE relaxation of the bulk, in our DFT code (12 atoms): 13 s on one H100.", "RPBE single point of the bicrystal, in our DFT code (288 atoms): 74 s on one H100.", "RPBE single points of the grains' perfect crystals, in our DFT code (12 atoms): 16 s on one H100.", "r²SCAN transmission in our DFT code, 2 runs (465 to 468 atoms): 416 to 417 s each on one H100.", "PBEsol transmission in our DFT code (468 atoms): 317 s on one H100.", "LAK transmission in our DFT code (468 atoms): 673 s on one H100."]}